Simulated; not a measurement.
{"formula": "Sc9Te2", "space_group": "Cmc2_1", "property": "surface energy and work function", "of": {"face": "(0 2 1)", "terminations": ["2 Sc, with 2 Sc at 0.41 Å beneath it as cut", "Sc, with Sc at 0.24 Å and 3 Sc at 0.73 Å beneath it as cut"]}, "method": {"name": "r²SCAN on a slab", "program": "dft", "known_error": "In our r²SCAN tests on four faces of Fe and Ni, work functions were 0.25 to 1.0 eV too low, and Fe's mean surface energy matched measurement; other magnets' are untested."}, "notes": ["The slab was started in the crystal's magnetic order, and no other was tried at the face.", "The surface stress is rough: in our test on one face of a metal, it went from 0.8 to 1.9 N/m with the mesh and the thickness.", "The cut breaks 20.3 Sc–Sc (2.99 to 3.69 Å) and 13.5 Sc–Te (2.95 to 3.24 Å) bonds per nm², for the two new faces together.", "The slab's two sides differ, so its energy and stress are their means, and any pair of numbers is in the order of the terminations.", "The slab is bare and stoichiometric. A learned potential (PET-OMat) chose its cut and starting positions, from which r²SCAN relaxed it, with its middle held. A reconstruction may have been missed, and no other thickness was tried.", "The values leave out spin–orbit coupling."], "caution": "The crystal's structure or ground state is in some doubt; see the notes after the results.", "values": {"mean_surface_energy_J_per_m2": 1.08, "work_function_eV": [3.19, 3.25], "mean_tensile_surface_stress_averaged_over_directions_N_per_m": 0.8, "outer_atoms_move_out_from_slab_middle_A": [{"Sc": -0.06}, {"Sc": -0.32}]}, "structure": {"cell": {"a": 7.769, "b": 15.61, "c": 17.397}, "sites": [["Sc", "4a", 0, 0.0144, 0], ["Sc", "4a", 0, 0.068, 0.2078], ["Sc", "4a", 0, 0.1368, 0.768], ["Sc", "4a", 0, 0.1825, 0.3692], ["Sc", "4a", 0, 0.2251, 0.5907], ["Sc", "4a", 0, 0.2647, 0.0777], ["Sc", "4a", 0, 0.3254, 0.8626], ["Sc", "4a", 0, 0.3872, 0.3067], ["Sc", "4a", 0, 0.4234, 0.715], ["Sc", "4a", 0, 0.4755, 0.4862], ["Sc", "8b", 0.2176, 0.0117, 0.3446], ["Sc", "8b", 0.2179, 0.2384, 0.2321], ["Sc", "8b", 0.2191, 0.1744, 0.9248], ["Sc", "8b", 0.2189, 0.4259, 0.1514], ["Te", "8b", 0.2469, 0.3802, 0.59], ["Te", "8b", 0.2485, 0.3694, 0.9868]], "relaxed_in": "r²SCAN", "starting_structure": "a calculated one from the Materials Project", "slab": {"atoms": 88, "thickness_A": 14.2, "surface_cell": {"a": 7.77, "b": 19.46, "gamma": 78.5}}}, "ground_state": {"method": "r²SCAN", "program": "dft", "energy_above_hull_meV_per_atom": 1, "magnetic_order": "ferrimagnetic", "kind_of_order_is_decided_in_this_method": false}, "notes_on_the_results": {"notes": ["Another cut of this face gives 1.08 J/m², as the mean of its two sides.", "The remaining notes are on the crystal's structure and ground state.", "DFT often gives a metal weak moments that the real one lacks, so this one's may not be real."]}, "run_times": {"this_property": ["The learned potential PET-OMat, first guess at the structure, which DFT may not use (44 atoms): 12 s on 4 vCPUs (Intel Xeon).", "The learned potential PET-OMat, screening and relaxations of candidate slabs, 3 runs (at most 96 atoms): from 1.7 min (1 face) to 3.5 min (7 faces) on 16 vCPUs (AMD EPYC), summing to 7.0 min.", "r²SCAN relaxation in a fixed cell (44 atoms, 25 k-points, spin-polarised, cell with vacuum, 5 steps): 6.8 min on 16 vCPUs (AMD EPYC).", "r²SCAN relaxation in a fixed cell, 5 runs (88 atoms, spin-polarised, cell with vacuum): from 14 min (10 k-points, 5 steps) to 28 min (15 k-points, 10 steps) on 32 vCPUs (AMD EPYC), summing to 1.7 h.", "r²SCAN single point, 2 runs (44 atoms, spin-polarised): 9.0 min (49 k-points, cell with vacuum) and 12 min (196 k-points) on 16 vCPUs (AMD EPYC).", "r²SCAN single point, 7 runs (spin-polarised): from 9.7 min (44 atoms, 210 k-points) to 18 min (88 atoms, 28 k-points, cell with vacuum) on 32 vCPUs (AMD EPYC), summing to 92 min.", "Together these used 112 vCPU-hours.", "These runs were for 6 cuts of its faces together."]}}